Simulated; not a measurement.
{"formula": "LaP2", "space_group": "Cc", "property": "effective masses", "method": {"name": "r²SCAN without spin–orbit coupling or phonons, as the bare bands' conductivity masses, averaged over each edge's carriers at 300 K", "program": "The DFT code and BoltzTraP2 26.3.1", "known_error": "In our tests against HSE06 with spin–orbit coupling, r²SCAN's mean masses were 8% off for the electrons of 12 semiconductors and 13% off for the holes of nine, which were mostly too light."}, "notes": ["A carrier's mass is the harmonic mean over directions.", "The distance to the next band is the least at one k-point, among the states within 0.1 eV of the edge.", "Coordinates of k are in the reciprocal axes of the conventional cell."], "values": {"electron_mass_mₑ": 0.64, "electron_masses_by_direction_mₑ": {"at 14° from a": 0.49, "at 14° from the normal to the ab plane": 0.59, "along b": 1.1}, "electron_density_of_states_mass_mₑ": 0.67, "effective_density_of_conduction_states_at_300_K_per_cm3": 1.4e+19, "conduction_bottom_at": "zone-boundary point k = (0, 1, 0)", "distance_to_the_next_conduction_band_eV": 0.14, "hole_mass_mₑ": 0.91, "hole_masses_by_direction_mₑ": {"at 8° from c": 0.7, "along b": 0.97, "at 8° from the normal to the bc plane": 1.2}, "hole_density_of_states_mass_mₑ": 0.82, "effective_density_of_valence_states_at_300_K_per_cm3": 1.9e+19, "valence_top_at": "Γ", "distance_to_the_next_valence_band_eV": 0.18}, "structure": {"cell": {"a": 12.598, "b": 14.035, "c": 8.88, "beta": 134.65}, "sites": [["La", "4a", 0, 0.0376, 0], ["La", "4a", 0.1034, 0.4572, 0.9107], ["La", "4a", 0.1765, 0.2279, 0.7529], ["La", "4a", 0.3802, 0.1919, 0.5569], ["P", "4a", 0.0638, 0.1332, 0.3556], ["P", "4a", 0.2045, 0.3794, 0.3185], ["P", "4a", 0.2941, 0.129, 0.146], ["P", "4a", 0.3135, 0.0347, 0.9538], ["P", "4a", 0.3213, 0.3722, 0.6551], ["P", "4a", 0.3954, 0.3691, 0.1049], ["P", "4a", 0.4619, 0.2444, 0.3068], ["P", "4a", 0.4651, 0.1152, 0.9607]], "relaxed_in": "r²SCAN", "starting_structure": "a measured one from the Crystallography Open Database"}, "ground_state": {"method": "r²SCAN", "program": "dft", "energy_above_hull_meV_per_atom": 0, "magnetic_order": "none"}, "notes_on_the_results": {"notes": ["The remaining notes are on the crystal's structure and ground state.", "At its size, the gap in r²SCAN is typically 20 to 40% too narrow, by our tests, and can be under half the real one."]}, "run_times": {"this_property": ["r²SCAN single point with band energies, 5 runs (24 atoms, 48 k-points): from 26 s (bands at 39 k-points) to 1.9 min (bands at 320 k-points) on 16 vCPUs (AMD EPYC), summing to 7.5 min.", "BoltzTraP2, band interpolation and Boltzmann transport (24 atoms, 6 bands, 522 irreducible k-points): 4 s on 4 vCPUs (AMD EPYC).", "Together these used 2.0 vCPU-hours."]}}